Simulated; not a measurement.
{"formula": "K2BrClF8", "space_group": "Immm", "property": "orbital make-up of the electronic states", "method": {"name": "r²SCAN, with Löwdin's projections of the states", "program": "our DFT code", "known_error": "In our tests on 61 crystals, our DFT code and VASP agreed within 0.05 eV on a centre and 1 point on a share nine times in ten, but another choice of orbitals often changes a share by 10 to 60% of itself, and typically moves a centre by 0.1 eV, or by 0.3 for an early metal's d and 0.7 for a metal's p."}, "notes": ["Our DFT code projects the states on free atoms' orbitals, made orthogonal by Löwdin's method, and our own script averages over energy, so counts and shares are approximate.", "A shell's centre is the mean energy of the middle 80% of its filled states, over all its element's atoms, and its marks are the means around their 10% and 90% points. Its count includes its share of the bonds, so a formally empty shell has one too.", "What a shell has below the lowest energy that is counted, as in the 2s bands of N, O and F, is left out, so its count can be short.", "Energies are from the valence-band top, and states are counted down to −12 eV, or −17 for K 3p. A shell may have gaps between its marks, so its centre is a mean and needn't be a level. Weight in a distant band can pull a mark far out, and the centre too.", "The shares of the highest filled and the lowest empty state are means over any states that are degenerate with them. Those within 0.3 eV can differ, since a flatter band nearby can outweigh that state.", "The rest of the states lies in shells that aren't named, such as most elements' outer s, or in no orbital, as between the atoms. Most metals' empty p shells aren't projected on, so their neighbours' counts and shares take in part of that weight.", "These states are calculated without spin–orbit coupling, which would split Br 4p.", "The remaining notes are on the crystal's structure and ground state.", "The gap of a halide in r²SCAN is typically 25 to 35% too narrow, by our tests."], "structure": {"cell": {"a": 5.184, "b": 6.443, "c": 11.385}, "sites": [["K", "4i", 0, 0, 0.2869], ["Br", "2b", 0, 0.5, 0.5], ["Cl", "2d", 0.5, 0, 0.5], ["F", "4h", 0, 0.2052, 0.5], ["F", "4j", 0.5, 0, 0.1686], ["F", "8l", 0, 0.3025, 0.1142]], "relaxed_in": "r²SCAN", "starting_structure": "a calculated one, made by putting other elements into a structure from the Materials Project or the Crystallography Open Database and relaxing it with the learned potential PET-OMat"}, "values": {"filled_shells": {"K 3p": {"electrons_per_atom": 6.0, "centre_eV": -11.13, "lower_mark_eV": -11.2, "upper_mark_eV": -11.1}, "Br 4p": {"electrons_per_atom": 3.3, "centre_eV": -3.99, "lower_mark_eV": -6.7, "upper_mark_eV": -0.1}, "Cl 3p": {"electrons_per_atom": 3.4, "centre_eV": -5.05, "lower_mark_eV": -7.3, "upper_mark_eV": -0.6}, "F 2p": {"electrons_per_atom": 5.5, "centre_eV": -3.11, "lower_mark_eV": -6.0, "upper_mark_eV": -1.6}}, "shares_within_0.3_eV_of_the_valence_band_top_percent": {"Br 4p": 51, "F 2p": 44, "Cl 3p": 5, "the rest": 1}, "shares_within_0.3_eV_of_the_conduction_band_bottom_percent": {"Cl 3p": 52, "F 2p": 40, "Br 4p": 1, "the rest": 6}, "shares_of_the_highest_filled_state_percent": {"F 2p": 43, "Br 4p": 41, "Cl 3p": 15, "the rest": 1}, "shares_of_the_lowest_empty_state_percent": {"Cl 3p": 41, "F 2p": 36, "Br 4p": 8, "the rest": 15}}, "ground_state": {"method": "r²SCAN", "program": "our DFT code", "energy_above_hull_meV_per_atom": 26, "magnetic_order": "none"}, "notes_on_the_results": {"notes": ["The highest energy at which K 3p holds most of the states is −11.04 eV, and the next band begins 3.65 eV above that."]}, "run_times": {"this_property": ["Our DFT code, r²SCAN single point with density of states (12 atoms, 6×6×6 k-mesh, 12×12×12 k-mesh for the density of states): 15 s on 16 vCPUs (Intel Xeon)."]}}